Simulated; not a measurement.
{"formula": "Sr2Ge3O8", "space_group": "C2/m", "property": "core-level binding energy in X-ray photoemission", "of": {"line": "Ge 3d5/2"}, "method": {"name": "HSE06 without the valence electrons' spin–orbit coupling, with a core electron taken out of one atom in a supercell of 78 atoms, and the valence electrons relaxed (ΔSCF)", "program": "dft", "known_error": "In our tests without moments, this calculation in HSE06 put 15 measured lines of elements past Ti too low by 0.4 to 2.8 eV, so only differences between one element's crystals should be set against measurements."}, "notes": ["The hole leaves the supercell charged. The DFT code adds 0.61 eV for its periodic images, with the electrons' permittivity of 3.2 to 3.5 that it gives in r²SCAN.", "Counted from the valence band's top, an energy tells as much of that top as of the atom's charge, and a spectrum that is counted from the Fermi level would lie higher.", "The sites of Ge are numbered as the structure lists them, and a value without a site is the mean over its atoms.", "The energies are the calculation's own, with no measured line to set their scale. In the supercell, the DFT code's search for a lower state of the electrons was off. Satellites, vibrations and surfaces are left out.", "The remaining notes are on the crystal's structure and ground state.", "The gap in r²SCAN is typically 20 to 30% too narrow, by our tests."], "structure": {"cell": {"a": 11.768, "b": 5.973, "c": 4.969, "beta": 109.83}, "sites": [["Sr", "4i", 0.2778, 0, 0.8312], ["Ge", "2a", 0, 0, 0], ["Ge", "4h", 0, 0.2639, 0.5], ["O", "4i", 0.0936, 0, 0.3969], ["O", "4i", 0.3983, 0, 0.5256], ["O", "8j", 0.0904, 0.218, 0.8828]], "relaxed_in": "r²SCAN", "starting_structure": "a calculated one from the Alexandria database"}, "values": {"binding_energy_from_the_valence_band_top_eV": 28.21, "binding_energy_from_the_valence_band_top_by_site_eV": {"Ge1": 28.04, "Ge2": 28.3}, "counted_from": "the valence band's top"}, "ground_state": {"method": "r²SCAN", "program": "dft", "energy_above_hull_meV_per_atom": 51, "magnetic_order": "none"}, "notes_on_the_results": {"notes": ["The same calculation in plain r²SCAN gives a mean of 29.88 eV. Part of that difference is the core's own, and alike in all of the element's crystals."]}, "run_times": {"this_property": ["HSE06 single point (13 atoms, 30 k-points): 12 s on 16 vCPUs (AMD EPYC).", "r²SCAN DFPT permittivity and Born charges with their ground state (13 atoms, 60 k-points, further k-points of its own for the field's response): 12 s on 16 vCPUs (AMD EPYC).", "pydefect, image-charge correction: 1 s on 4 vCPUs (AMD EPYC).", "HSE06 ΔSCF core-level binding energy from a ground state and a spin-polarised core-hole run, 2 runs (78 atoms, 5 k-points): 28 to 33 min each on 16 vCPUs (AMD EPYC).", "r²SCAN single point (13 atoms, 30 k-points): 9 s on 4 vCPUs (AMD EPYC).", "r²SCAN ΔSCF core-level binding energy from a ground state and a spin-polarised core-hole run, 2 runs (78 atoms, 5 k-points): 46 to 75 s each on 16 vCPUs (AMD EPYC).", "Together these used 17 vCPU-hours."]}}